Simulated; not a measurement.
{"formula": "In6MoO12", "space_group": "R-3", "property": "point defect", "of": {"defect": "Mo on In's site"}, "method": {"name": "r²SCAN supercell at one k-point, searched from several starting structures in PBEsol, relaxed in VASP, given its energies by single points in our DFT code, corrected for its size, and set against HSE06's band edges", "program": "VASP 6.6.1 for the supercells' structures, with our DFT code for their energies, our DFT code for the band edges and the permittivity, and pydefect 0.10.1 for the correction", "known_error": "This sort of defect wasn't checked systematically, but donors' levels deeper than 0.1 eV were 0.4 eV from measured ones on average, and anion vacancies' 0.6 eV; formation energies were 0.5 eV off for Schottky and Frenkel pairs, nearly all in halides, and a like calculation of neutral oxygen vacancies was 0.8 eV off. All those tests but the oxygen vacancies' had VASP's energies for the supercells, and not our DFT code's. The cells weren't relaxed again in our DFT code, which would usually change the energies only slightly. A capture's relaxation and emission peak are more sensitive to that."}, "notes": ["Charges from +3 to −1 were calculated, in a supercell of 76 atoms whose images lie 9.5 Å apart. There, at one mean-value k-point, away from Γ, VASP relaxed 22 defect structures with PBEsol, and then, with r²SCAN, the best at each charge that the defect held. A relaxation stops, often at its first step in the second functional, once it is predicted to gain under 4 meV more in the first or 8 meV in the second, and that gain is counted. One that runs out of steps may have up to 50 meV left. The size correction (after Kumagai and Oba) uses a static permittivity of 21 to 99 by axis.", "Where Mo has a partly filled d or f shell, its levels are less sure, since r²SCAN misplaces such a shell.", "Each charge's spin was chosen at a k-point that splits degenerate levels, and in PBEsol unless another came close there, so a higher one may be the true one. Only the nearest neighbours are listed, so longer bonds may be left out. In such a compound of Mo, HSE06's gap may be too wide as well as too narrow, and the levels' depths err with it. The edges' error also passes into the formation energies of charged states, and of those with a shallow or localised carrier.", "The remaining notes are on the crystal's structure and ground state.", "The gap in r²SCAN is typically 20 to 30% too narrow, by our tests."], "caution": "Some of these results are doubtful; see the notes after them.", "structure": {"cell": {"a": 9.508, "c": 8.951}, "sites": [["In", "18f", 0.0336, 0.2497, 0.6445], ["Mo", "3a", 0, 0, 0], ["O", "18f", 0.0172, 0.1768, 0.8814], ["O", "18f", 0.0195, 0.2187, 0.3946]], "relaxed_in": "r²SCAN", "starting_structure": "a calculated one from the Alexandria database"}, "values": {"host_band_gap_eV": 3.67, "stable_charges": [3, 2, 0], "further_charges_may_be_stable": true, "transition_levels": [{"charges": "+3/+2", "above_valence_band_eV": 2.84, "below_conduction_band_eV": 0.83}, {"charges": "+2/0", "above_valence_band_eV": 3.22, "below_conduction_band_eV": 0.45}], "formation_energy_with_fermi_level_at_valence_band_top_eV": {"+3": -8.5, "+2": -5.66, "+1": -2.44, "0": 0.78, "-1": 5.15}, "formation_energy_with_fermi_level_in_mid_gap_eV": -2.99, "growth_for_these_energies": {"favours_the_defect": "most", "chemical_potentials_from_elements_at_0_K_eV": {"Mo": -2.0, "In": -1.38}, "in_equilibrium_with": ["the phases into which the crystal would decompose, in its place", "solid In₂O₃ from the Materials Project", "solid In₂Mo₃O₁₂ from the Materials Project", "solid MoO₂ from the Materials Project"]}, "opposite_growth": {"chemical_potentials_from_elements_at_0_K_eV": {"Mo": -5.2, "In": -2.98}, "in_equilibrium_with": ["the phases into which the crystal would decompose, in its place", "O₂ gas at 1000 K and 1 bar", "solid In₂O₃ from the Materials Project", "solid In₂Mo₃O₁₂ from the Materials Project"], "adds_to_formation_energy_eV": 1.6}, "unpaired_electrons": {"+3": 0, "+2": 1, "0": 3}, "capture_of_a_carrier": {"charge_before": 2, "captures": "hole", "zero_phonon_line_eV": 2.84, "relaxation_energy_eV": 0.99, "mean_phonon_energy_meV": 57, "huang_rhys_factor": 17.5, "classical_barrier_to_nonradiative_capture_eV": 0.86, "emission_peak_if_radiative_eV": 1.85, "emission_width_at_300_K_eV": 0.62}}, "ground_state": {"method": "r²SCAN", "program": "our DFT code", "energy_above_hull_meV_per_atom": 32, "magnetic_order": "none"}, "notes_on_the_results": {"notes": ["Aligned by the mean electrostatic potential, HSE06's valence-band top lies 0.74 eV below r²SCAN's, and its conduction-band bottom 0.20 eV above r²SCAN's, whose gap is 2.73 eV with the supercell's settings. Unless it is said below, a deep level stays put while those edges move, so its depth changes by that edge's shift.", "The formation energies and levels are from single points in our DFT code with r²SCAN, at the same k-point, on the structures that VASP relaxed: the perfect cell's and the defect's at charges of +3, +2, +1, 0 and −1. The elements' energies are our DFT code's too, as the chemical potentials are. The structures, the spins, the orbitals that decide which states count and the relaxation that follows a capture are VASP's. So are r²SCAN's own gap and band edges above, and the energy by which the perfect crystal traps a carrier, which therefore compares only roughly with the energies here.", "The level (+2/0) takes more than one electron at once, but there the charge +1 lies 0.00 eV higher, so near that a negative U isn't shown.", "At a charge of +3, it has 6 O at 1.83 to 2.19 Å, where In had 6 O at 2.07 to 2.29 Å. At a charge of +2, with one unpaired electron and 84% of the atoms' spin on one Mo, it has 6 O at 1.90 to 2.21 Å, where In had 6 O at 2.07 to 2.29 Å. At a charge of 0, with three unpaired electrons and 83% of the atoms' spin on two Mo, it has 7 O at 2.01 to 2.30 Å, where In had 6 O at 2.07 to 2.29 Å.", "At a charge of −1 it or the atoms near it can rearrange, but the best such structure that was found misses being stable by 0.70 eV where it comes nearest: it has 6 O at 1.90 to 2.31 Å, where In had 6 O at 2.07 to 2.29 Å (of which 1 O is now 3.01 Å away), and lies 0.7 Å off the site.", "These energies put the crystal 32 meV per atom above its competing phases of other formulas, so it is taken as level with them, which narrows the chemical potentials' range or fixes them.", "At a charge of +2 the defect can capture a hole from the valence-band top, which frees 2.84 eV. The atoms then move, by 4.5 amu^½ Å in mass-weighted distance, and give 0.99 eV to phonons, so the emission peaks at 1.85 eV. Of that relaxation, 0.29 eV is the correction for the cell's size, mostly for the ions' polarisation beyond it. The motion and its forces are only those within the cell. By the forces that set off that motion, the phonons' mean energy is 57 meV, and so the Huang–Rhys factor is 18. That makes the band 0.56 eV wide at half its height in the cold, and 0.62 eV at 300 K. The two states' parabolas cross 0.86 eV up, which is the classical barrier to capture without light. Any error in HSE06's gap passes into these energies. Stiff modes rule the phonons' mean energy, so the Huang–Rhys factor is a lower bound. This isn't the light of a transition within Mo's own d or f shells, which wasn't calculated. The hole is taken from its band's edge, though by this method it first traps itself in this crystal, by 0.85 eV, which would lower the zero-phonon line by as much. In our tests in GaN, this method's emission peaks were 0.15 to 0.9 eV too low.", "O₂ is taken as no richer than at 1000 K and 1 bar, and all else is at 0 K. With the Fermi level less than 2.83 eV above the valence-band top its energy is below zero, so it would form until it had pushed the Fermi level back."]}, "run_times": {"this_property": ["Our DFT code, r²SCAN single point (19 atoms, 54 k-points): 9 s on 4 vCPUs (Intel Xeon 6975P-C).", "Our DFT code, HSE06 single point with band energies (19 atoms, 54 k-points, bands at 3 k-points): 57 s on 16 vCPUs (AMD EPYC).", "Our DFT code, r²SCAN single point with band energies (19 atoms, 100 k-points, bands at 4 k-points): 5 s on 16 vCPUs (Intel Xeon).", "Our DFT code, r²SCAN DFPT Γ-point phonons, permittivity and Born charges with their ground state (19 atoms, 81 k-points, further k-points of its own for the field's response): 62 s on 16 vCPUs (AMD EPYC).", "Our DFT code, r²SCAN DFPT Γ-point phonons with their ground state (19 atoms, 275 k-points): 84 s on 16 vCPUs (AMD EPYC).", "pydefect, finite-size charge corrections, 23 runs: 2 to 5 s each on 4 vCPUs, summing to 53 s.", "Our DFT code, r²SCAN single point, 6 runs (76 atoms, 1 k-point): from 21 s (charged cell) to 84 s (spin-polarised, charged cell) on 4 vCPUs (Intel Xeon), summing to 5.8 min.", "Its runs, timed or not, include those on the perfect crystal, and any on an element, but not those behind its hull of competing phases."]}}